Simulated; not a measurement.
{"formula": "GaAlSb2", "space_group": "I-42d", "property": "Seebeck coefficient against doping and temperature", "of": {"carriers": "electrons"}, "method": {"name": "Boltzmann equation at a constant relaxation time, on HSE06's bands with spin–orbit coupling, as our own script fitted them to its levels and r²SCAN's", "program": "The DFT code and BoltzTraP2 26.3.1", "known_error": "In our tests on 16 doped crystals with gaps under 1 eV in r²SCAN, it missed 66 measured coefficients by 20 μV/K in the median, and nine in ten by under 70."}, "notes": ["BoltzTraP2 interpolated the bands from 424 k-points that symmetry leaves distinct, and misses further points near the edges by about 3 meV.", "Each mass is that of one parabolic band with as many electrons and the same conductivity or Seebeck coefficient.", "The values without an axis are for grains of all orientations side by side.", "While one sign of carrier conducts, the coefficient depends on how the relaxation time changes with energy, and not on its length. The second set of values has scattering in proportion to the density of states, which in doped crystals missed measurements by more, nearly always falling short, and sometimes had the wrong sign.", "Doping only moves the Fermi level in the static crystal's bands, which is crude at 10²¹ per cm³. Phonon drag and polarons are left out, and whether the crystal can be so doped or so heated isn't calculated.", "The remaining notes are on the crystal's structure and ground state.", "Without spin–orbit coupling, a narrow gap in r²SCAN+rVV10 of a compound of Sb, Te, Hg or Tl can be too wide as well as too narrow.", "With spin–orbit coupling a gap in r²SCAN+rVV10 is usually too narrow, so it needn't be nearer the real one than the gap without."], "caution": "Some of these results are doubtful; see the notes after them.", "values": {"net_doping_per_cm3": [1e+18, 1e+19, 1e+20, 1e+21], "seebeck_coefficient_microvolt_per_K": {"300 K": [-457, -265, -121, -45], "600 K": [-586, -390, -213, -87], "900 K": [-661, -465, -276, -121]}, "seebeck_coefficient_with_scattering_by_density_of_states_microvolt_per_K": {"300 K": [-386, -194, -33, -20], "600 K": [-484, -288, -111, -38], "900 K": [-553, -358, -173, -57]}, "seebeck_coefficient_by_axis_microvolt_per_K": {"a": {"300 K": [-456, -264, -121, -46], "600 K": [-587, -391, -214, -88], "900 K": [-663, -466, -277, -122]}, "c": {"300 K": [-460, -267, -121, -44], "600 K": [-585, -389, -211, -84], "900 K": [-658, -462, -272, -117]}}, "conductivity_over_relaxation_time_1e18_per_ohm_m_s": {"300 K": [0.15, 1.5, 14, 93], "600 K": [0.13, 1.3, 12, 90], "900 K": [0.11, 1.1, 10, 86]}, "conductivity_over_relaxation_time_by_axis_1e18_per_ohm_m_s": {"a": {"300 K": [0.15, 1.5, 14, 98], "600 K": [0.13, 1.3, 12, 95], "900 K": [0.11, 1.1, 11, 91]}, "c": {"300 K": [0.14, 1.4, 13, 83], "600 K": [0.12, 1.2, 11, 80], "900 K": [0.099, 0.99, 9.5, 76]}}, "undoped_seebeck_coefficient_microvolt_per_K": {"600 K": -324, "900 K": -231}, "undoped_seebeck_coefficient_with_scattering_by_density_of_states_microvolt_per_K": {"600 K": 100, "900 K": 159}, "undoped_seebeck_coefficient_by_axis_microvolt_per_K": {"a": {"600 K": -347, "900 K": -252}, "c": {"600 K": -275, "900 K": -185}}, "undoped_conductivity_over_relaxation_time_1e18_per_ohm_m_s": {"600 K": 4.7e-05, "900 K": 0.0052}, "undoped_conductivity_over_relaxation_time_by_axis_1e18_per_ohm_m_s": {"a": {"600 K": 4.8e-05, "900 K": 0.0053}, "c": {"600 K": 4.4e-05, "900 K": 0.0049}}, "undoped_carriers_of_each_sign_per_cm3": {"600 K": 230000000000000.0, "900 K": 2.9e+16}, "fermi_level_above_the_conduction_band_bottom_eV": {"300 K": [-0.07, 0.0, 0.09, 0.28], "600 K": [-0.21, -0.08, 0.05, 0.27], "900 K": [-0.38, -0.2, -0.01, 0.25]}, "conductivity_mass_in_electron_masses": {"300 K": [0.19, 0.19, 0.21, 0.3], "600 K": [0.22, 0.22, 0.24, 0.31], "900 K": [0.26, 0.26, 0.27, 0.33]}, "seebeck_mass_in_electron_masses": {"300 K": [0.76, 0.77, 0.98, 1.5], "600 K": [1.0, 1.0, 1.2, 1.5], "900 K": [1.2, 1.2, 1.3, 1.5]}, "highest_power_factor_over_relaxation_time_1e10_W_per_m_K2_s": {"300 K": 23, "600 K": 71, "900 K": 130}, "doping_at_that_power_factor_per_cm3": {"300 K": 3e+20, "600 K": 5e+20, "900 K": 8e+20}, "seebeck_coefficient_at_that_power_factor_microvolt_per_K": {"300 K": -85, "600 K": -117, "900 K": -136}, "with_a_coefficient_of_at_least_100_microvolt_per_K": {"highest_power_factor_over_relaxation_time_1e10_W_per_m_K2_s": {"300 K": 22}, "doping_at_that_power_factor_per_cm3": {"300 K": 2e+20}, "seebeck_coefficient_at_that_power_factor_microvolt_per_K": {"300 K": -101}}, "gap_of_these_bands_eV": 1.23}, "structure": {"cell": {"a": 6.141, "c": 12.228}, "sites": [["Ga", "4a", 0, 0, 0], ["Al", "4b", 0, 0, 0.5], ["Sb", "8d", 0.2476, 0.25, 0.125]], "relaxed_in": "r²SCAN+rVV10", "starting_structure": "a calculated one from the Alexandria database"}, "ground_state": {"method": "r²SCAN+rVV10", "program": "dft", "energy_above_hull_meV_per_atom": 3, "magnetic_order": "none"}, "notes_on_the_results": {"notes": ["The bands are r²SCAN's, corrected by a fit to HSE06's own levels at 50 k-points. Near the edges the fit misses a point that is left out of it by about 4 meV, on average.", "The bands have a gap of 1.23 eV, against a gap of 0.91 eV in r²SCAN with spin–orbit coupling.", "Within 0.3 eV of their bottom, the conduction bands have minima at the zone-boundary point k = (0.5, 0.5, 0) (2 valleys, shared by 2 bands), at a point near k = (0, 0, 0.36) (2 valleys, 0.10 eV higher), at a point near k = (0.17, 0, 1) (4 valleys, 0.10 eV higher), at the zone-boundary point k = (0, 0, 1) (one valley, 0.14 eV higher) and further off at other points. Here k is in the reciprocal axes of the conventional cell. Valleys with a barrier of under 15 meV between them count as one.", "The undoped values hang on the gap, and the coefficient above all on the assumption that electrons and holes have the same relaxation time. At 600 and 900 K the two sets disagree even in its sign, so the bands alone don't settle it. At 600 and 900 K they hold only for a perfect crystal, since a real one's defects can outnumber so few carriers. At 600 K the coefficient can be tens of μV/K off, since the sums count no state over 18 kT from the Fermi level. At 300 K the gap is too wide for the sums to give them.", "The highest power factor is sought among the dopings of 10¹⁷ to 10²¹ per cm³ that give the coefficient the carriers' own sign, and leave the Fermi level within 0.5 eV of the gap. At 300 K its coefficient is under 100 μV/K in size, so the carriers' own conduction of heat would leave a poor thermoelectric."]}, "run_times": {"this_property": ["r²SCAN single point, 2 runs (8 atoms): 7 s (36 k-points) and 7 s (200 k-points) on 4 vCPUs (AMD EPYC).", "r²SCAN single point with band energies, 2 runs (8 atoms, 36 k-points): 8 s (bands at 31 k-points) and 10 s (bands at 49 k-points) on 4 vCPUs (AMD EPYC).", "r²SCAN+SOC single point with band energies, 6 runs (8 atoms, 36 k-points): from 8 s (bands at 18 k-points) to 40 s (bands at 120 k-points) on 16 vCPUs (AMD EPYC), summing to 2.6 min.", "r²SCAN+SOC single point with band energies (8 atoms, 36 k-points, bands at 5 k-points): 17 s on 4 vCPUs (AMD EPYC).", "Gaussian-process model of a hybrid's correction to the bands, 3 runs: 2 s each on 4 vCPUs (AMD EPYC), summing to 6 s.", "HSE06+SOC single point with band energies, 2 runs (8 atoms, 16 k-points, light settings): 3.1 min (bands at 20 k-points) and 3.8 min (bands at 25 k-points) on 16 vCPUs (AMD EPYC).", "BoltzTraP2, band interpolation and Boltzmann transport (8 atoms, 18 bands, 424 irreducible k-points): 15 s on 4 vCPUs (AMD EPYC).", "BoltzTraP2, band interpolation and search for valleys (8 atoms, 18 bands, 424 irreducible k-points): 14 s on 4 vCPUs (AMD EPYC).", "Together these used 2.6 vCPU-hours."]}}